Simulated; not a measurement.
{"series": "on α-cristobalite SiO₂(101) with 4.9 single silanols per nm²: first M(NMe₂)₄ binds at O–H and loses NMe₂ as HNMe₂; and in this step the radical O takes a hydrogen from the grafted group's NMe₂", "what_changes": "the central atom M", "about": "These values are gathered from the members' own records, and the series may have further members that aren't given here. A pair of members is compared in the methods that have both. The methods disagree on it if two put it in opposite orders, each by more than any stated margin, and it's otherwise too close to tell if one is within that margin. Signs are counted likewise. A percentage is null where the mean size is within the margin. Agreement between methods doesn't show that they're right.", "quantities": [{"quantity": "the reaction energy, in eV", "methods_and_checks": ["Plane-wave PAW DFT on slabs in the DFT code, with no zero-point terms. A learned potential proposed the structures, r²SCAN+rVV10 converged them, and any other method is a single point on those. This sort of step hasn't been checked against measurements. Where 17 of our saddles' energies from the gas were set against experiments, mostly for small molecules on silicon and metals, r²SCAN+rVV10 was off by 0.38 eV on average (70% of their mean size), and too low in 16. On the same structures the error was 0.30 eV (55%) in rev-vdW-DF2, 0.28 eV (51%) in RPBE. RPBE has no dispersion term, so can put a state that dispersion binds, as it does a large adsorbed molecule, far too high. The methods' agreement is therefore also counted without it."], "members": [{"member": "Sn", "note": "Its own record lists a doubt.", "r²SCAN+rVV10": -0.71, "HSE06-D3(BJ)": -0.55, "rev-vdW-DF2": -0.76, "RPBE": -0.75, "ωB97M-V": -0.48}, {"member": "Zr", "note": "Its own record lists a doubt. It counts from a metastable form of the surface, which other members may not.", "r²SCAN+rVV10": -0.84, "HSE06-D3(BJ)": -0.65, "rev-vdW-DF2": -0.86, "RPBE": -0.73, "ωB97M-V": -0.63}], "agreement": {"margin": 0.03, "all methods but RPBE": {"on_each_member's_sign": {"agree": 2, "disagree": 0}, "on_each_pair's_order": {"agree": 1, "disagree": 0}}, "all methods": {"on_each_member's_sign": {"agree": 2, "disagree": 0}, "on_each_pair's_order": {"agree": 0, "disagree": 0, "too_close_to_tell": 1}}, "HSE06-D3(BJ) against r²SCAN+rVV10": {"on_each_member's_sign": {"agree": 2, "disagree": 0}, "on_each_pair's_order": {"agree": 1, "disagree": 0}, "mean_difference": 0.175, "mean_absolute_difference_as_percent_of_the_mean_size": 22.6, "mean_absolute_difference_in_changes_between_members_as_percent_of_their_mean_size": 23.1}, "rev-vdW-DF2 against r²SCAN+rVV10": {"on_each_member's_sign": {"agree": 2, "disagree": 0}, "on_each_pair's_order": {"agree": 1, "disagree": 0}, "mean_difference": -0.035, "mean_absolute_difference_as_percent_of_the_mean_size": 4.5, "mean_absolute_difference_in_changes_between_members_as_percent_of_their_mean_size": 23.1}, "ωB97M-V against r²SCAN+rVV10": {"on_each_member's_sign": {"agree": 2, "disagree": 0}, "on_each_pair's_order": {"agree": 1, "disagree": 0}, "mean_difference": 0.22, "mean_absolute_difference_as_percent_of_the_mean_size": 28.4, "mean_absolute_difference_in_changes_between_members_as_percent_of_their_mean_size": 15.4}, "RPBE against r²SCAN+rVV10": {"on_each_member's_sign": {"agree": 2, "disagree": 0}, "on_each_pair's_order": {"agree": 0, "disagree": 0, "too_close_to_tell": 1}, "mean_difference": 0.035, "mean_absolute_difference_as_percent_of_the_mean_size": 9.7, "mean_absolute_difference_in_changes_between_members_as_percent_of_their_mean_size": 115.4}}}]}